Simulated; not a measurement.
{"formula": "MnRhPtGa", "space_group": "I-4m2", "property": "magnetic ground state among collinear orders", "method": {"name": "r²SCAN", "program": "dft", "known_error": "On metals of V to Ni other than oxides and halides in our tests, it told rightly whether a magnet has a net moment or is an antiferromagnet in 82 of 96, made strong magnets' net moments 14% too large on average, and gave moments to 13 of 22 that have no magnetic order. Its competing phases and elements may have used any of our builds. Put on one zero, their energies agreed within 0.13 meV per atom in nine of ten, but about one magnetic run in fifty ended in another state."}, "notes": ["The moments are spins alone, and a site's is that within a sphere whose radius is about 0.4 of its atom's shortest bond.", "The values with spin–orbit coupling rest on a further run, with no atom moved and the spins started along c. All the others leave it out.", "Plain r²SCAN's moments in the antiferromagnetic metals that we tested were about right where the measured ones are large, but 1 to 2 μB too high where those are about 2 μB or less. Plain r²SCAN also gives moments, small or large, to many metals that have no magnetic order."], "caution": "Some of these results are doubtful; see the notes after them.", "values": {"magnetic_order": "antiferromagnetic", "kind_of_order_is_decided_in_this_method": true, "net_moment_μB_per_formula_unit": 0.0, "site_moments_μB": {"Mn": [3.93, -3.93], "Ga": [0.04, -0.04]}, "with_spin_orbit": {"sizes_of_spin_moments_μB": {"Mn": 3.92}}, "without_it_on_the_same_k_points": {"sizes_of_spin_moments_μB": {"Mn": 3.93}}, "list_of_orders_from_another_structure_or_filling": [{"order": "parallel spins", "energy_meV_per_magnetic_atom": 0}, {"order": "spins opposed in 1/4 of the Mn–Mn pairs at 4.31 Å and half at 6.10 Å", "energy_meV_per_magnetic_atom": 76}, {"order": "the ground state's order (spins opposed in 2/3 of the Mn–Mn pairs at 4.31 Å and none at 6.10 Å)", "energy_meV_per_magnetic_atom": 91}, {"order": "spins opposed in half of the Mn–Mn pairs at 4.31 Å and all at 6.10 Å", "energy_meV_per_magnetic_atom": 102}]}, "structure": {"cell": {"a": 4.074, "c": 6.816}, "sites": [["Mn", "2a", 0, 0, 0], ["Rh", "2c", 0, 0.5, 0.25], ["Pt", "2d", 0, 0.5, 0.75], ["Ga", "2b", 0, 0, 0.5]], "relaxed_in": "r²SCAN", "starting_structure": "a calculated one from the Open Quantum Materials Database"}, "ground_state": {"method": "r²SCAN", "program": "dft", "energy_above_hull_meV_per_atom": 32}, "notes_on_the_results": {"notes": ["By their coarse meshes of k-points, the list's energies can be several meV off.", "The runs in the list of orders had another structure, spin state or filling of the orbitals than the ground state, so their energies don't measure the coupling of its spins.", "The crystal's relaxation began in space group F-43m with 4 atoms in the primitive cell, and didn't keep that symmetry.", "Spins are parallel out to 4.07 Å, and opposed in all of the Mn–Mn pairs at 4.46 Å and in none at 5.76 Å. The spins form alternating (001) layers, 3.4 Å apart. In the usual cubic axes of the undistorted crystal, they are (100) layers.", "This is the lowest state found from six collinear starts. The list's distances and energies, per Mn, are from rougher runs with fewer k-points, on the structure to which parallel spins first relaxed. With the two compared states relaxed and with the full k-points, this state lies 54 meV per Mn below parallel spins. The list leaves out further states, from +105 up.", "This order ends lower than in the list, after a relaxation that strains the crystal by up to 11.1%.", "Parallel spins gain 26 meV per Mn by a distortion that changes the crystal's symmetry, to which an opposed order led, and the comparison allows for that."]}}